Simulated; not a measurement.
{"formula": "Ni2PtSn", "space_group": "Fm-3m", "property": "plasma frequency and Fermi velocity", "method": {"name": "r²SCAN", "program": "The DFT code and BoltzTraP2 26.3.1", "known_error": "In our tests on 28 metals, its plasma frequencies missed the measured ones by 13% in the median and were mostly too high, most of all in the magnets Fe and FeSn, at 1.7 and 2.6 times the measured."}, "notes": ["BoltzTraP2 interpolated the bands from 120 irreducible k-points. The sums over the Fermi surface are at 300 K, without spin–orbit coupling. The plasma frequency is Drude's, unscreened. All electrons are taken to have one mean free path λ, which isn't calculated. Correlations that make electrons heavier are left out."], "values": {"plasma_frequency_eV": 6.35, "rms_fermi_velocity_1e5_m_per_s": 6.2, "resistivity_times_mean_free_path_1e-16_ohm_m2": 7.6}, "structure": {"cell": {"a": 6.052}, "sites": [["Ni", "8c", 0.25, 0.25, 0.25], ["Pt", "4a", 0, 0, 0], ["Sn", "4b", 0.5, 0.5, 0.5]], "relaxed_in": "r²SCAN", "starting_structure": "a calculated one from the Alexandria database"}, "ground_state": {"method": "r²SCAN", "program": "dft", "energy_above_hull_meV_per_atom": 117, "magnetic_order": "none"}, "notes_on_the_results": {"notes": ["On their own k-mesh, these sums have 0.56 states per eV and atom at the Fermi level.", "The remaining notes are on the crystal's structure and ground state.", "Another structure of this formula, one from OQMD in space group P4/mmm, lies 77 meV per atom below the crystal."]}, "run_times": {"this_property": ["r²SCAN single point with band energies, 3 runs (4 atoms, 9×9×9 k-mesh): from 5 s (bands at 120 k-points) to 8 s (bands at 320 k-points) on 4 vCPUs (AMD EPYC), summing to 21 s.", "BoltzTraP2, band interpolation and Boltzmann transport, 2 runs (4 atoms, 3 bands): 10 s (56 irreducible k-points) and 10 s (120 irreducible k-points) on 4 vCPUs (Intel Xeon).", "Together these used 2.7 vCPU-minutes."]}}